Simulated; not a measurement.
{"formula": "NaLiHfF6", "space_group": "P-31c", "property": "band gap", "method": {"name": "HSE06, without phonons or spin–orbit coupling, but for the values that name the coupling", "program": "dft"}, "notes": ["HSE06's band edges were sought on its k-mesh, at points where the ground state's bands lie at or near their edges, and where its own levels pointed to a narrower gap. So a place that symmetry doesn't fix is usually taken from those bands, and is only rough.", "The change that spin–orbit coupling makes to the gap is from HSE06 made self-consistent with it.", "Coordinates of k are in the reciprocal axes of the conventional cell."], "structure": {"cell": {"a": 5.277, "c": 9.736}, "sites": [["Na", "2b", 0, 0, 0], ["Li", "2c", "1/3", "2/3", 0.25], ["Hf", "2d", "2/3", "1/3", 0.25], ["F", "12i", 0.0035, 0.3597, 0.6383]], "relaxed_in": "r²SCAN", "starting_structure": "a calculated one from the Alexandria database"}, "values": {"band_gap_eV": 9.91, "gap_type": "indirect", "valence_top_at": "near k = (0.25, 0, 0)", "conduction_bottom_at": "Γ", "least_direct_gap_eV": 9.95, "least_direct_gap_at": "Γ", "band_gap_with_spin_orbit_eV": 9.9, "least_direct_gap_with_spin_orbit_eV": 9.94}, "ground_state": {"method": "r²SCAN", "program": "dft", "energy_above_hull_meV_per_atom": 35, "band_gap_eV": 8.45, "band_gap_with_spin_orbit_eV": 8.42, "magnetic_order": "none"}, "notes_on_the_results": {"on_the_method": {"known_error": "In our tests on 19 halides to which it gave over 6 eV, HSE06 was 2 eV narrower than the measured gap on average."}}, "run_times": {"this_property": ["HSE06 single point (18 atoms, 32 k-points): 7 s on 16 vCPUs (AMD EPYC).", "HSE06+SOC single point (18 atoms, 32 k-points): 2.1 min on 16 vCPUs (Intel Xeon).", "Together these used 35 vCPU-minutes."]}}